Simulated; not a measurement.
{"formula": "RbDyO2", "space_group": "R-3m", "property": "point defect", "of": {"defect": "Dy vacancy"}, "method": {"name": "r²SCAN supercell at one k-point, searched from several starting structures in PBEsol, corrected for its size, and set against HSE06's band edges", "program": "VASP 6.6.1, with our DFT code for the band edges and the permittivity, our DFT code for the search for higher spins, and pydefect 0.10.1 for the correction", "known_error": "This sort of defect wasn't checked systematically, but donors' levels deeper than 0.1 eV were 0.4 eV from measured ones on average, and anion vacancies' 0.6 eV, and localised holes were up to 0.8 eV too deep; formation energies were 0.5 eV off for Schottky and Frenkel pairs, nearly all in halides, and a like calculation of neutral oxygen vacancies was 0.8 eV off."}, "notes": ["Charges from +3 to −3 were calculated, in a supercell of 48 atoms whose images lie 9.7 Å apart. There, at one mean-value k-point, away from Γ, VASP relaxed 47 defect structures with PBEsol, and then, with r²SCAN, the best at each charge that the defect held. A relaxation stops, often at its first step in the second functional, once it is predicted to gain under 4 meV more in the first or 8 meV in the second, and that gain is counted. One that runs out of steps may have up to 50 meV left. The size correction (after Kumagai and Oba) uses a static permittivity of 10.0 to 17.0 by axis.", "Aligned by the mean electrostatic potential, HSE06's valence-band top lies 0.72 eV below r²SCAN's, and its conduction-band bottom 0.27 eV above r²SCAN's, whose gap is 4.08 eV with the supercell's settings. The 4f electrons of Dy are held in the core, so any band edge, level or trapping that they would bring is left out. Unless it is said below, a deep level stays put while those edges move, so its depth changes by that edge's shift.", "At a charge of −1 or above, the vacancy's holes can bond the anions around it in many ways. So further starting structures brought those anions together, or moved one towards the empty site. The most promising new structures, if any, were also relaxed in r²SCAN, and count where it finds them clearly lower. A still lower one isn't ruled out.", "The remaining notes are on the crystal's structure and ground state.", "Dy is calculated as trivalent, with its 4f electrons held in the core, so their moment and levels are left out. Its PAW file is pslibrary's, regenerated with an added f projector that was set by agreement with VASP.", "The gap in r²SCAN is usually too narrow, but the 4f levels that are left out, above all Pr's and Tb's, can really lie inside a wide gap, and make the real one narrower still."], "caution": "Some of these results are doubtful; see the notes after them.", "values": {"host_band_gap_eV": 5.08, "stable_charges": null, "transition_levels": [{"charges": "+3/+2", "above_valence_band_eV": null, "below_conduction_band_eV": null}, {"charges": "+2/+1", "above_valence_band_eV": null, "below_conduction_band_eV": null}, {"charges": "+1/0", "above_valence_band_eV": null, "below_conduction_band_eV": null}, {"charges": "0/-1", "above_valence_band_eV": null, "below_conduction_band_eV": null}, {"charges": "-1/-2", "above_valence_band_eV": null, "below_conduction_band_eV": null}, {"charges": "-2/-3", "above_valence_band_eV": 2.02, "below_conduction_band_eV": 3.06, "kind": "hole localised at the defect"}], "formation_energy_with_fermi_level_at_valence_band_top_eV": {"+3": null, "+2": null, "+1": null, "0": 5.12, "-1": null, "-2": 7.04, "-3": 9.06}, "formation_energy_with_fermi_level_in_mid_gap_eV": 1.44, "growth_for_these_energies": {"favours_the_defect": "most", "chemical_potentials_from_elements_at_0_K_eV": {"Dy": -8.55}, "in_equilibrium_with": ["O₂ gas at 1000 K and 1 bar", "solid Rb₂O₂ from the Materials Project"]}, "opposite_growth": {"chemical_potentials_from_elements_at_0_K_eV": {"Dy": -3.4}, "in_equilibrium_with": ["elemental Rb", "solid Dy₂O₃ from the Materials Project"], "adds_to_formation_energy_eV": 5.15}, "unpaired_electrons_outside_4f_shells": {"+3": 2, "0": 1, "-1": null, "-2": 1, "-3": 0}, "capture_of_a_carrier": {"charge_before": -2, "captures": "electron", "zero_phonon_line_eV": 3.06, "relaxation_energy_eV": 1.03, "mean_phonon_energy_meV": 36, "huang_rhys_factor": 28.5, "classical_barrier_to_nonradiative_capture_eV": 0.99, "emission_peak_if_radiative_eV": 2.02, "emission_width_at_300_K_eV": 0.59}}, "structure": {"cell": {"a": 3.478, "c": 19.527}, "sites": [["Rb", "3a", 0, 0, 0], ["Dy", "3b", 0, 0, 0.5], ["O", "6c", 0, 0, 0.2253]], "relaxed_in": "r²SCAN", "starting_structure": "a measured one from the Crystallography Open Database"}, "ground_state": {"method": "r²SCAN", "program": "our DFT code", "energy_above_hull_meV_per_atom": 0, "magnetic_order_without_4f_moments": "none"}, "notes_on_the_results": {"notes": ["The level (+2/+1) isn't given: a further electron may well be held like the one before it, but this method can't show how deeply. The charge of 0 may not be stable at all, since the state at a charge of +1 may lie lower. At the level (−2/−3) the hole is localised on a single O (one with 2 Dy and 3 Rb neighbours). Its energy is taken from the orbital that it empties, in the distorted cell with that orbital filled, since r²SCAN would spread it out, and moves with the valence-band top from r²SCAN to HSE06.", "At a charge of −3, its 6 nearest O (at first 2.31 Å away) move about 0.35 Å outwards. At a charge of 0, with one unpaired electron and 67% of the atoms' spin on two O, one O atom nearby moves 2.2 Å, and then has 1 O at 1.45 Å. At a charge of +3, with two unpaired electrons and 66% of the atoms' spin on three O, one O atom nearby moves 3.0 Å, into the empty site, and then has 1 O at 1.43 Å, while one other O atom moves 2.5 Å, and 4 atoms have between them formed 2 O–O bonds of 1.43 Å. At a charge of −2 the defect has the localised hole. 78% of its orbital is on one O. The O's 2 bonds to Dy, of 2.22 Å, lengthen by 0.20 Å, and its 3 bonds to Rb, of 2.68 to 2.88 Å, lengthen by between 0.01 and 0.05 Å.", "At a charge of −1 it or the atoms near it can rearrange, but the best such structure that was found seems to miss being stable by 0.49 eV (which isn't settled) where it comes nearest: one O atom nearby moves 2.2 Å, and then has 1 O at 1.50 Å.", "Where a closed shell's last filled and first empty orbitals lay close in energy and were at least partly localised, our DFT code relaxed it in r²SCAN both without spin and as a triplet. For the charge of +3, where they lay 0.50 eV apart, the triplet was then relaxed in VASP too, and there it lies 0.47 eV lower than the closed shell, and so takes its place. No state with opposed spins and no net moment was sought.", "At a charge of −2 the defect can capture an electron from the conduction-band bottom, which frees 3.06 eV. The atoms then move, by 3.5 amu^½ Å in mass-weighted distance, and give 1.03 eV to phonons, so the emission peaks at 2.02 eV. Of that relaxation, 0.41 eV is the correction for the cell's size, mostly for the ions' polarisation beyond it. The motion and its forces are only those within the cell. By the forces that set off that motion, the phonons' mean energy is 36 meV, and so the Huang–Rhys factor is 29. That makes the band 0.46 eV wide at half its height in the cold, and 0.59 eV at 300 K. The two states' parabolas cross 0.99 eV up, which is the classical barrier to capture without light. Any error in HSE06's gap passes into these energies. Stiff modes rule the phonons' mean energy, so the Huang–Rhys factor is a lower bound. In our tests in GaN, this method's emission peaks were 0.15 to 0.9 eV too low.", "This method gives each carrier all of its band edge's move from r²SCAN to HSE06, or none of it, though a carrier may really take a part. Carriers that several atoms near the defect share are given none, which may leave the calculated state too low at a charge of +3 and 0. So the energy at a charge of +3 turns on that, and isn't settled. That leaves the list of stable charges and the level (+3/0) unsettled.", "States at a charge of +2 and +1 aren't counted, since this method can't put a further, loosely held hole on the same footing as the trapped first one.", "The closed shell at a charge of −1 came out unstable beside a stable open one, from whose structure it wasn't started. So a lower form or spin of it may have been missed, and its energy and levels aren't settled. There is only a bound on the energy at a charge of +2 and +1, so the levels on either side aren't settled. With the Fermi level at the conduction-band bottom, Rb on Dy's site and a distant vacancy of Rb together seem to cost less, so there this vacancy may turn into such a pair. By this method a hole also traps itself in the perfect crystal, by 0.49 eV, so no more than the rest of its depth binds it to the defect.", "These numbers aren't settled, and are only for information. The charges that came out stable are +3, 0, −2 and −3.", "O₂ is taken as no richer than at 1000 K and 1 bar, and all else is at 0 K. With the Fermi level near enough to the conduction-band bottom its energy is below zero, so it would form until it had pushed the Fermi level back.", "The size correction reaches 1.8 eV, so the energy at a charge of −3 is less sure. Each charge's spin was chosen at a k-point that splits degenerate levels, and in PBEsol unless another came close there or a triplet was run as above, so a higher one may be the true one. Only the nearest neighbours are listed, so longer bonds may be left out. HSE06 often makes so wide a gap too narrow, by a few tenths of an eV or, in the widest, by over 2 eV, so levels may lie further from one edge or both than is given, and one just inside the true gap may be missed. The edges' error also passes into the formation energies of charged states, and of those with a shallow or localised carrier.", "Another form of this crystal is 2 meV per atom lower, so this one may be unstable to a distortion that this supercell can't hold.", "Separate calculations, on this crystal or similar ones, suggest that, at a charge of −1, the vacancy may have a lower structure than this search found, in which an atom of another element has left its own site for the empty one. So the values that this is estimated to change most aren't given, and others may be off by some tenths of an eV. The other values and notes are for the structures that were found, which may persist behind a barrier that wasn't calculated.", "At one or more charges, the potentials at the distant atoms, on which the correction for the supercell's size is aligned, disagree among themselves. So that correction is unusually uncertain there, and the values that it's likeliest to spoil aren't given."]}, "run_times": {"this_property": ["Our DFT code, r²SCAN single point (4 atoms, 196 k-points): 5 s on 4 vCPUs (AMD EPYC).", "Our DFT code, HSE06 single point with band energies (4 atoms, 81 k-points, bands at 2 k-points): 19 s on 16 vCPUs (AMD EPYC).", "Our DFT code, r²SCAN single point with band energies (4 atoms, 432 k-points, bands at 4 k-points): 7 s on 4 vCPUs (AMD EPYC).", "Our DFT code, r²SCAN DFPT Γ-point phonons, permittivity and Born charges with their ground state (4 atoms, 196 k-points, 256-point k-mesh for the field's response in a reduced basis, 672-point k-mesh for the sum of the electric susceptibility): 99 s on 4 vCPUs (Intel Xeon 6975P-C).", "pydefect, finite-size charge corrections, 64 runs: 2 to 5 s each on 4 vCPUs, summing to 2.9 min.", "Our DFT code, r²SCAN relaxation of a supercell's atoms, to compare its spins, 2 runs (47 atoms, 1 k-point): 3.1 min (spin-polarised, 5 steps) and 4.5 min (3 steps) on 4 vCPUs (Intel Xeon).", "Its runs, timed or not, include those on the perfect crystal, and any on an element, but not those behind its hull of competing phases."]}}